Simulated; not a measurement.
{"formula": "RbYSnTe3", "space_group": "P2_1/m", "property": "relaxed structure and formation energy", "method": {"name": "r²SCAN+rVV10", "program": "dft"}, "notes": ["A learned potential took the relaxation's first steps, and DFT finished it. No distortion of lower symmetry was looked for, except any that an order of spins or orbitals brings, so the crystal may be unstable against one.", "The values with spin–orbit coupling rest on a further run, with no atom moved. All the others leave it out.", "The hull is built from a list of measured and predicted phases of these elements, in the same method. Most of those were relaxed by a learned potential and then loosely by DFT, which in a few left the potential's cell as it was.", "In our tests the cohesive energies of 22 transition metals missed by 0.4 eV per atom on average, and a compound carries its elements' errors in proportion.", "A label such as Te1 counts that element's sites, in the structure's order.", "Our list of phases has no other structure of this formula, so none was compared.", "Without spin–orbit coupling, a narrow gap in r²SCAN+rVV10 of a compound of Sb, Te, Hg or Tl can be too wide as well as too narrow."], "values": {"formation_energy_eV_per_atom": -1.177, "energy_above_hull_meV_per_atom": 24, "cohesive_energy_eV_per_atom": 3.87, "band_gap_eV": 1.1, "gap_is_direct": false, "least_direct_gap_eV": 1.13, "density_g_per_cm3": 4.91, "volume_Å3_per_atom": 38.12, "magnetic_order": "none", "formation_energy_with_spin_orbit_eV_per_atom": -1.169, "band_gap_with_spin_orbit_eV": 1.01, "least_direct_gap_with_spin_orbit_eV": 1.01, "dimensions_of_bonding": 3, "is_polar": false, "nearest_neighbours_Å": {"Sn–Te": 2.84, "Y–Te": 3.04, "Rb–Te": 3.61}, "neighbours": {"Rb": "7 Te at 3.61 to 3.99 Å and 1 Sn at 3.69 Å", "Y": "6 Te at 3.04 to 3.13 Å [YTe₆ octahedron]", "Sn": "3 Te (1 at 2.84 and 2 at 2.97 Å) and 2 Sn at 3.20 Å [SnTe₃, with angles of 95 and 100°]", "Te1": "1 Sn at 2.84 Å, 2 Y at 3.12 Å and 2 Rb at 3.75 Å", "Te2": "3 Y (1 at 3.04 and 2 at 3.06 Å) and 2 Rb at 3.61 Å", "Te3": "2 Sn at 2.97 Å, 1 Y at 3.13 Å and 3 Rb (1 at 3.85 and 2 at 3.99 Å)"}, "lowest_mixture_of_other_formulas": [{"formula": "RbYTe2", "space_group": "R-3m", "share_of_atoms": 0.667, "formation_energy_eV_per_atom": -1.66, "structure_is_by_analogy": true}, {"formula": "SnTe", "space_group": "Fm-3m", "share_of_atoms": 0.333, "formation_energy_eV_per_atom": -0.283, "structure_is_from": "the Materials Project"}], "energy_above_that_mixture_meV_per_atom": 24}, "structure": {"cell": {"a": 9.386, "b": 4.402, "c": 11.721, "beta": 109.17}, "sites": [["Rb", "2e", 0.2222, 0.25, 0.2708], ["Y", "2e", 0.6325, 0.25, 0.1568], ["Sn", "2e", 0.1287, 0.25, 0.5531], ["Te", "2e", 0.1188, 0.25, 0.7925], ["Te", "2e", 0.6065, 0.25, 0.8911], ["Te", "2e", 0.6519, 0.25, 0.4289]], "relaxed_in": "r²SCAN+rVV10", "before_relaxation": {"source": "a calculated one from the Alexandria database", "space_group": "P2_1/m", "cell": {"a": 9.568, "b": 4.448, "c": 11.985, "beta": 109.49}, "sites": [["Rb", "2e", 0.2223, 0.25, 0.2674], ["Y", "2e", 0.6326, 0.25, 0.1548], ["Sn", "2e", 0.1299, 0.25, 0.5572], ["Te", "2e", 0.1218, 0.25, 0.7947], ["Te", "2e", 0.603, 0.25, 0.8921], ["Te", "2e", 0.653, 0.25, 0.4227]]}}, "notes_on_the_results": {"notes": ["Through its 6 Te, Y shares edges with 4 Y and 2 Sn. Through its 3 Te, Sn shares edges with 2 Y, and corners with 2 Sn (Sn–Te–Sn 95°). That count leaves out Rb.", "The formation energy is relative to bcc Rb, hcp Y (ferromagnetic in r²SCAN+rVV10, unlike the real metal; the moments lower that metal by about 40 meV per Y atom), grey Sn and trigonal Te.", "No moments survive from a start with parallel spins.", "The band gap is indirect, from a point near k = (0.44, 0.09, −0.45) to Γ. The least direct gap lies at Γ. Here k is in the reciprocal axes of the conventional cell."], "on_the_method": {"known_error": "On compounds with a large volume per atom in our tests, it missed measured formation enthalpies by 0.06 eV per atom and volumes by 1.7% on average. Its competing phases and elements may have used any of our builds. Put on one zero, their energies agreed within 0.13 meV per atom in nine of ten, but about one magnetic run in fifty ended in another state."}}, "run_times": {"relaxation_and_ground_state": ["The learned potential PET-MAD, first guess at the structure, which DFT may not use (12 atoms): 9 s on 4 vCPUs (Intel Xeon).", "r²SCAN+rVV10 single point, 2 runs (12 atoms): 8 s (18 k-points) and 28 s (24 k-points, spin-polarised) on 4 vCPUs.", "r²SCAN+rVV10 relaxation, 2 runs (12 atoms): 6 s (84 k-points, 2 steps) and 10 s (24 k-points, 10 steps) on 16 vCPUs (AMD EPYC).", "r²SCAN+rVV10 single point with band energies, 3 runs (12 atoms, 24 k-points): from 5 s (bands at 34 k-points) to 8 s (bands at 30 k-points) on 16 vCPUs, summing to 20 s.", "r²SCAN+rVV10+SOC single point with band energies (12 atoms, 18 k-points, bands at 15 k-points): 24 s on 16 vCPUs (Intel Xeon).", "Together these used 19 vCPU-minutes."]}}